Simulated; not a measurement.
{"material": "monolayer Bi₂Te₃ on HfN(100)", "family": "contacts to monolayer semiconductors", "design": {"channel": "Bi2Te3", "contact": "HfN", "face": null}, "system": "monolayer Bi₂Te₃ on HfN(100)", "channel": "Bi₂Te₃", "contact": "HfN", "contact_structure": "rock salt", "contact_face": "(100)", "method": "One unstrained sheet on a slab of the contact, relaxed in r²SCAN+rVV10 by our DFT code, with 0.1 eV of Gaussian smearing, from a structure that the learned potential PET-MAD had chosen and relaxed. The Fermi level and the electrostatic potential are from r²SCAN+rVV10 single points in our DFT code. The work of separation is from r²SCAN+rVV10 single points on the whole and its two parts, in our DFT code. The free sheet's HSE06 band edges, from our DFT code, with spin–orbit shifts from HSE06 runs with and without the coupling in our DFT code, are placed by the electrostatic potential at the sheet's innermost atoms. The values are the cells' weighted mean. The check against measurements used spin–orbit shifts from r²SCAN+rVV10 in VASP, and wasn't repeated with the shifts that are used here.", "check_against_measurements": {"summary": "Against published spectra of 18 monolayers on clean conductors (such as those of Bruix et al.), hole barriers were 0.20 eV off (root mean square, and 0.64 at worst), and the change from one channel to another 0.13 eV off, while three monolayer transistors' electron barriers (Xing et al. and Liu et al.) were 0.16 to 0.63 eV under the calculated ones. The change from one contact to another is much less sure: in those spectra it was 0.23 eV off, no better than predicting no change (0.20), and in devices, mostly of thicker flakes that were calculated as one sheet, it was 0.34 eV off against 0.42, a gain that rests on one laboratory's series, with only 5 of 14 large calculated changes measured at half their size or more. One more measured contact gave no result, as its relaxation didn't settle. A later comparison, with one spectrum each of MoSSe, WSSe, PtTe₂, phosphorene, arsenene and PbI₂ (such as that of Sakano et al.), was worse: their hole barriers were 0.38 eV off (0.73 for phosphorene), and a change of channel 0.41 eV, against 0.73 for predicting none. Beyond those, only the dichalcogenides of Mo and W, PtSe₂, InSe and GaSe were compared. The other properties, the metallic compounds and most of the other contacts weren't.", "properties": {"electron barrier": {"bar": "missed, with an error of 0.23 eV in a change of contact in spectra, against 0.20 for predicting no change, though it met the bar in devices and, over all the spectra, for a change of channel", "least_change_taken_as_resolved": "0.45 eV"}, "hole barrier": {"bar": "missed, with an error of 0.23 eV in a change of contact in spectra, against 0.20 for predicting no change, though it met the bar in devices and, over all the spectra, for a change of channel", "least_change_taken_as_resolved": "0.45 eV"}}, "failed": {"a barrier's change between two contacts, against spectra": "an error in a change of 0.23 eV, against a bar of 0.40 and 0.20 for predicting no change, though it beat that against devices"}}, "limits": "This is an ideal, clean and static contact to an undoped sheet, unlike a metal that is evaporated straight onto one. The free sheet's edges are moved rigidly, which leaves out the contact's screening of the gap and the mixing of their states. Barriers read from transistors can be far lower. Only pure Fe, Co and Ni have spin, and no charge density wave is looked for, though a contact's free top layer can relax into one. The sheet can shift one thin slab's work function by up to about 0.3 eV.", "caution": "Some of these results are doubtful; see the notes after them.", "definitions": "The electron barrier is the sheet's conduction edge less the Fermi level, and the hole barrier the Fermi level less its valence edge. The spacing is between the two facing planes of atoms. The work of separation parts the two without letting either relax.", "free_sheet": {"structure": "quintuple layer", "lattice_A": [4.372, 4.372], "ionisation_energy_eV": 5.577, "electron_affinity_eV": 5.139}, "values": {"electron_barrier_eV": -1.22, "hole_barrier_eV": 1.658, "work_function_of_slab_underside_eV": 2.272, "vacuum_level_change_on_adding_sheet_eV": 1.77, "rigid_work_of_separation_J_per_m2": 1.307, "spacing_between_outer_planes_A": 2.92}, "cells": [{"contact_thickness": "4 planes", "contact_strains": [0.0064, -0.0316], "area_A2": 49.66, "weight": 0.5, "values": {"electron_barrier_eV": -1.232, "hole_barrier_eV": 1.67, "work_function_of_slab_underside_eV": 2.271, "vacuum_level_change_on_adding_sheet_eV": 1.773, "rigid_work_of_separation_J_per_m2": 1.37, "spacing_between_outer_planes_A": 2.908}, "largest_force_eV_per_A": 0.023, "structure_from_learned_potential": {"cell_A": [[4.372, 0.0, 0.0], [-2.186, 11.359, 0.0], [0.0, 0.0, 31.547]], "symbols": ["Bi", "Bi", "Te", "Te", "Te", "Bi", "Bi", "Te", "Te", "Te", "Bi", "Bi", "Te", "Te", "Te", "Hf", "Hf", "Hf", "Hf", "Hf", "N", "N", "N", "N", "N", "Hf", "Hf", "Hf", "Hf", "Hf", "N", "N", "N", "N", "N", "Hf", "Hf", "Hf", "Hf", "Hf", "N", "N", "N", "N", "N", "Hf", "Hf", "Hf", "Hf", "Hf", "N", "N", "N", "N", "N"], "positions_A": [[3.015, 5.996, 22.836], [2.941, 8.529, 18.707], [5.134, 7.239, 20.653], [2.927, 6.09, 16.859], [3.126, 8.518, 24.522], [5.286, 9.777, 22.802], [5.293, 12.306, 18.688], [7.57, 11.072, 20.662], [5.061, 9.736, 16.88], [5.212, 12.307, 24.509], [3.037, 13.581, 22.817], [3.08, 16.114, 18.664], [5.182, 14.837, 20.594], [3.327, 13.586, 16.844], [2.992, 16.094, 24.547], [2.15, 2.271, 13.923], [-0.004, -0.002, 13.876], [2.214, 6.805, 13.924], [-0.012, 4.545, 13.872], [0.032, 9.098, 13.929], [-0.006, 11.373, 13.876], [2.226, 9.08, 13.885], [2.172, 4.531, 13.878], [-0.046, 2.274, 13.852], [0.037, 6.825, 13.889], [0.0, 2.272, 11.594], [2.186, 0.0, 11.594], [0.0, 6.815, 11.594], [2.186, 4.544, 11.594], [2.186, 9.087, 11.594], [0.0, 0.0, 11.733], [0.0, 9.087, 11.733], [0.0, 4.544, 11.733], [2.186, 2.272, 11.733], [2.186, 6.815, 11.733], [2.186, 2.272, 9.4], [0.0, 0.0, 9.4], [2.186, 6.815, 9.4], [0.0, 4.544, 9.4], [0.0, 9.087, 9.4], [2.186, 0.0, 9.313], [2.186, 9.087, 9.313], [2.186, 4.544, 9.313], [0.0, 2.272, 9.313], [0.0, 6.815, 9.313], [0.0, 2.272, 7.195], [2.186, 0.0, 7.195], [0.0, 6.815, 7.195], [2.186, 4.544, 7.195], [2.186, 9.087, 7.195], [-2.186, 11.359, 7.0], [0.0, 9.087, 7.0], [0.0, 4.544, 7.0], [2.186, 2.272, 7.0], [2.186, 6.815, 7.0]]}, "structure_after_dft": {"cell_A": [[4.372, 0.0, 0.0], [-2.186, 11.359, 0.0], [0.0, 0.0, 31.547]], "symbols": ["Bi", "Bi", "Te", "Te", "Te", "Bi", "Bi", "Te", "Te", "Te", "Bi", "Bi", "Te", "Te", "Te", "Hf", "Hf", "Hf", "Hf", "Hf", "N", "N", "N", "N", "N", "Hf", "Hf", "Hf", "Hf", "Hf", "N", "N", "N", "N", "N", "Hf", "Hf", "Hf", "Hf", "Hf", "N", "N", "N", "N", "N", "Hf", "Hf", "Hf", "Hf", "Hf", "N", "N", "N", "N", "N"], "positions_A": [[3.013, 5.985, 22.712], [2.978, 8.518, 18.661], [5.144, 7.223, 20.553], [2.975, 6.049, 16.812], [3.127, 8.495, 24.33], [5.328, 9.765, 22.631], [5.292, 12.3, 18.619], [7.535, 11.06, 20.569], [5.119, 9.736, 16.84], [5.282, 12.29, 24.328], [3.029, 13.556, 22.68], [3.134, 16.085, 18.607], [5.259, 14.809, 20.5], [3.326, 13.563, 16.783], [2.953, 16.087, 24.377], [2.161, 2.269, 13.954], [-0.002, -0.001, 13.915], [2.201, 6.81, 13.951], [-0.012, 4.548, 13.913], [0.021, 9.1, 13.955], [-0.002, 11.368, 13.88], [2.218, 9.077, 13.881], [2.168, 4.532, 13.877], [-0.043, 2.275, 13.843], [0.025, 6.823, 13.876], [0.0, 2.272, 11.608], [2.186, 0.0, 11.608], [0.0, 6.815, 11.608], [2.186, 4.544, 11.608], [2.186, 9.087, 11.608], [0.0, 0.0, 11.761], [0.0, 9.087, 11.761], [0.0, 4.544, 11.761], [2.186, 2.272, 11.761], [2.186, 6.815, 11.761], [2.186, 2.272, 9.444], [0.0, 0.0, 9.444], [2.186, 6.815, 9.444], [0.0, 4.544, 9.444], [0.0, 9.087, 9.444], [2.186, 0.0, 9.344], [2.186, 9.087, 9.344], [2.186, 4.544, 9.344], [0.0, 2.272, 9.344], [0.0, 6.815, 9.344], [0.0, 2.272, 7.242], [2.186, 0.0, 7.242], [0.0, 6.815, 7.242], [2.186, 4.544, 7.242], [2.186, 9.087, 7.242], [-2.186, 11.359, 7.068], [0.0, 9.087, 7.068], [0.0, 4.544, 7.068], [2.186, 2.272, 7.068], [2.186, 6.815, 7.068]]}}, {"contact_thickness": "5 planes", "contact_strains": [0.0064, -0.0316], "area_A2": 49.66, "weight": 0.5, "values": {"electron_barrier_eV": -1.208, "hole_barrier_eV": 1.646, "work_function_of_slab_underside_eV": 2.274, "vacuum_level_change_on_adding_sheet_eV": 1.767, "rigid_work_of_separation_J_per_m2": 1.244, "spacing_between_outer_planes_A": 2.932}, "largest_force_eV_per_A": 0.03, "structure_from_learned_potential": {"cell_A": [[4.372, 0.0, 0.0], [-2.186, 11.359, 0.0], [0.0, 0.0, 33.844]], "symbols": ["Bi", "Bi", "Te", "Te", "Te", "Bi", "Bi", "Te", "Te", "Te", "Bi", "Bi", "Te", "Te", "Te", "Hf", "Hf", "Hf", "Hf", "Hf", "N", "N", "N", "N", "N", "Hf", "Hf", "Hf", "Hf", "Hf", "N", "N", "N", "N", "N", "Hf", "Hf", "Hf", "Hf", "Hf", "N", "N", "N", "N", "N", "Hf", "Hf", "Hf", "Hf", "Hf", "N", "N", "N", "N", "N", "Hf", "Hf", "Hf", "Hf", "Hf", "N", "N", "N", "N", "N"], "positions_A": [[0.818, 8.264, 25.131], [0.737, 10.802, 21.006], [2.932, 9.506, 22.947], [0.724, 8.371, 19.159], [0.931, 10.784, 26.822], [3.088, 12.047, 25.106], [3.095, 14.576, 20.986], [5.374, 13.346, 22.964], [2.857, 12.006, 19.18], [3.016, 14.579, 26.808], [0.844, 15.853, 25.114], [0.881, 18.384, 20.954], [2.981, 17.108, 22.894], [1.14, 15.86, 19.138], [0.794, 18.365, 26.844], [2.182, 2.269, 16.16], [0.032, 0.012, 16.221], [2.175, 6.817, 16.156], [-0.038, 4.544, 16.214], [0.028, 9.076, 16.215], [0.04, 11.352, 16.194], [2.223, 9.097, 16.198], [2.139, 4.546, 16.153], [-0.006, 2.287, 16.182], [-0.013, 6.801, 16.186], [0.0, 2.272, 13.907], [2.186, 0.0, 13.907], [0.0, 6.815, 13.907], [2.186, 4.544, 13.907], [2.186, 9.087, 13.907], [0.0, 0.0, 13.999], [0.0, 9.087, 13.999], [0.0, 4.544, 13.999], [2.186, 2.272, 13.999], [2.186, 6.815, 13.999], [2.186, 2.272, 11.675], [0.0, 0.0, 11.675], [2.186, 6.815, 11.675], [0.0, 4.544, 11.675], [0.0, 9.087, 11.675], [2.186, 0.0, 11.635], [2.186, 9.087, 11.635], [2.186, 4.544, 11.635], [0.0, 2.272, 11.635], [0.0, 6.815, 11.635], [0.0, 2.272, 9.388], [2.186, 0.0, 9.388], [0.0, 6.815, 9.388], [2.186, 4.544, 9.388], [2.186, 9.087, 9.388], [-2.186, 11.359, 9.386], [0.0, 9.087, 9.386], [0.0, 4.544, 9.386], [2.186, 2.272, 9.386], [2.186, 6.815, 9.386], [2.186, 2.272, 7.22], [0.0, 0.0, 7.22], [2.186, 6.815, 7.22], [0.0, 4.544, 7.22], [0.0, 9.087, 7.22], [2.186, 0.0, 7.0], [2.186, 9.087, 7.0], [2.186, 4.544, 7.0], [0.0, 2.272, 7.0], [0.0, 6.815, 7.0]]}, "structure_after_dft": {"cell_A": [[4.372, 0.0, 0.0], [-2.186, 11.359, 0.0], [0.0, 0.0, 33.844]], "symbols": ["Bi", "Bi", "Te", "Te", "Te", "Bi", "Bi", "Te", "Te", "Te", "Bi", "Bi", "Te", "Te", "Te", "Hf", "Hf", "Hf", "Hf", "Hf", "N", "N", "N", "N", "N", "Hf", "Hf", "Hf", "Hf", "Hf", "N", "N", "N", "N", "N", "Hf", "Hf", "Hf", "Hf", "Hf", "N", "N", "N", "N", "N", "Hf", "Hf", "Hf", "Hf", "Hf", "N", "N", "N", "N", "N", "Hf", "Hf", "Hf", "Hf", "Hf", "N", "N", "N", "N", "N"], "positions_A": [[0.817, 8.26, 25.013], [0.766, 10.774, 20.949], [2.936, 9.486, 22.875], [0.775, 8.318, 19.125], [0.919, 10.775, 26.636], [3.128, 12.045, 24.936], [3.095, 14.576, 20.927], [5.34, 13.318, 22.873], [2.916, 12.01, 19.163], [3.066, 14.562, 26.644], [0.826, 15.821, 24.988], [0.937, 18.349, 20.906], [3.042, 17.087, 22.824], [1.141, 15.84, 19.104], [0.749, 18.335, 26.677], [2.182, 2.272, 16.167], [0.024, 0.012, 16.213], [2.175, 6.82, 16.167], [-0.028, 4.542, 16.214], [0.019, 9.079, 16.209], [0.032, 11.352, 16.21], [2.213, 9.096, 16.21], [2.146, 4.546, 16.18], [-0.004, 2.282, 16.211], [-0.016, 6.803, 16.206], [0.0, 2.272, 13.946], [2.186, 0.0, 13.946], [0.0, 6.815, 13.946], [2.186, 4.544, 13.946], [2.186, 9.087, 13.946], [0.0, 0.0, 13.977], [0.0, 9.087, 13.977], [0.0, 4.544, 13.977], [2.186, 2.272, 13.977], [2.186, 6.815, 13.977], [2.186, 2.272, 11.675], [0.0, 0.0, 11.675], [2.186, 6.815, 11.675], [0.0, 4.544, 11.675], [0.0, 9.087, 11.675], [2.186, 0.0, 11.69], [2.186, 9.087, 11.69], [2.186, 4.544, 11.69], [0.0, 2.272, 11.69], [0.0, 6.815, 11.69], [0.0, 2.272, 9.429], [2.186, 0.0, 9.429], [0.0, 6.815, 9.429], [2.186, 4.544, 9.429], [2.186, 9.087, 9.429], [-2.186, 11.359, 9.427], [0.0, 9.087, 9.427], [0.0, 4.544, 9.427], [2.186, 2.272, 9.427], [2.186, 6.815, 9.427], [2.186, 2.272, 7.27], [0.0, 0.0, 7.27], [2.186, 6.815, 7.27], [0.0, 4.544, 7.27], [0.0, 9.087, 7.27], [2.186, 0.0, 7.065], [2.186, 9.087, 7.065], [2.186, 4.544, 7.065], [0.0, 2.272, 7.065], [0.0, 6.815, 7.065]]}}], "notes_on_the_results": {"notes": ["in the slab's own method the sheet's conduction edge lies at −0.43 eV from the Fermi level, so with 0.1 eV of smearing electrons enter that band and hold the Fermi level there; the electron barrier uses HSE06's edge with its spin–orbit shift, which lies at −0.79 eV from that one", "a negative electron barrier means that there is none, and its size is overstated, by up to 0.79 eV, since in the slab's own method, which has no spin–orbit coupling, that band begins to fill so much later", "the sheet is chemically bound, by over 1 J/m², so mixed states may lie in its gap, and the barriers only say where the free sheet's edges would lie"]}, "run_times": ["starting structure from the learned potential PET-MAD, 2 runs (55 to 65 atoms): 52 to 61 s each on 16 vCPUs (AMD EPYC).", "r²SCAN+rVV10 relaxation in our DFT code, 2 runs (55 to 65 atoms): 255 to 346 s each on 16 vCPUs (AMD EPYC).", "r²SCAN+rVV10 single point in our DFT code, 2 runs (55 to 65 atoms): 192 to 382 s each on 16 vCPUs (AMD EPYC).", "r²SCAN+rVV10 single points on the whole and its two parts in our DFT code, 2 runs (55 to 65 atoms): 214 to 446 s each on 16 vCPUs (AMD EPYC).", "HSE06 run on the free sheet of Bi₂Te₃ for its spin–orbit shifts, without the coupling, started from r²SCAN, in our DFT code (5 atoms): 61 s on 16 vCPUs (Intel Xeon).", "HSE06 run on the free sheet of Bi₂Te₃ for its spin–orbit shifts, with the coupling, started from r²SCAN, in our DFT code (5 atoms): 1,877 s on 16 vCPUs (Intel Xeon)."]}